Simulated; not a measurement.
{"formula": "RbPaIrO6", "space_group": "Imma", "property": "orbital make-up of the electronic states", "method": {"name": "r²SCAN, with Löwdin's projections of the states", "program": "our DFT code", "known_error": "In our tests on 61 crystals, our DFT code and VASP agreed within 0.05 eV on a centre and 1 point on a share nine times in ten, but another choice of orbitals often changes a share by 10 to 60% of itself, and typically moves a centre by 0.1 eV, or by 0.3 for an early metal's d and 0.7 for a metal's p."}, "notes": ["Our DFT code projects the states on free atoms' orbitals, made orthogonal by Löwdin's method, and our own script averages over energy, so counts and shares are approximate.", "A shell's centre is the mean energy of the middle 80% of its filled states, over all its element's atoms, and its marks are the means around their 10% and 90% points. Its count includes its share of the bonds, so a formally empty shell has one too.", "What a shell has below the lowest energy that is counted, as in the 2s bands of N, O and F, is left out, so its count can be short.", "Energies are from the valence-band top, and states are counted down to −12 eV, or −17 for Rb 4p. A shell may have gaps between its marks, so its centre is a mean and needn't be a level. Weight in a distant band can pull a mark far out, and the centre too.", "In reality the 5f states of Pa are much changed by spin–orbit coupling and by correlation, which are left out, so their figures are only a rough guide.", "The shares of the highest filled and the lowest empty state are means over any states that are degenerate with them. Those within 0.3 eV can differ, since a flatter band nearby can outweigh that state.", "The rest of the states lies in shells that aren't named, such as most elements' outer s, or in no orbital, as between the atoms. Most metals' empty p shells aren't projected on, so their neighbours' counts and shares take in part of that weight.", "The d shell of Pa is wide enough to take in part of the neighbours' states, so its weight in the filled states can be too high.", "These states are calculated without spin–orbit coupling, which would split Ir 5d and Rb 4p, and could mix or swap the make-up of the band edges.", "The remaining notes are on the crystal's structure and ground state.", "Few compounds of Pa have been made, so a missing competing phase is likelier than usual.", "The ground state's two gaps alone don't show whether spin–orbit coupling has inverted the bands.", "With spin–orbit coupling a gap in r²SCAN is usually too narrow, unless the bands are inverted, so it needn't be nearer the real one than the gap without.", "The magnetic orders were compared without spin–orbit coupling, which is strong on Ir, and can change which is lowest.", "r²SCAN can choose the wrong magnetic order, or give one to a crystal that really has none."], "caution": "The crystal's structure or ground state is in some doubt; see the notes after the results.", "structure": {"cell": {"a": 7.32, "b": 7.925, "c": 10.742}, "sites": [["Rb", "4e", 0, 0.25, 0.5946], ["Pa", "4a", 0, 0, 0], ["Ir", "4c", 0.25, 0.25, 0.25], ["O", "4e", 0, 0.25, 0.2927], ["O", "4e", 0, 0.25, 0.9221], ["O", "16j", 0.2144, 0.079, 0.1267]], "relaxed_in": "r²SCAN", "starting_structure": "a calculated one from the Alexandria database"}, "values": {"filled_shells": {"Rb 4p": {"electrons_per_atom": 6.0, "centre_eV": -9.91, "lower_mark_eV": -10.0, "upper_mark_eV": -9.9}, "Pa 6d": {"electrons_per_atom": 1.6, "centre_eV": -3.32, "lower_mark_eV": -6.1, "upper_mark_eV": -1.7}, "Pa 5f": {"electrons_per_atom": 1.5, "centre_eV": -2.0, "lower_mark_eV": -4.1, "upper_mark_eV": -0.5}, "Ir 5d": {"electrons_per_atom": 6.0, "centre_eV": -5.08, "lower_mark_eV": -7.1, "upper_mark_eV": -0.4}, "O 2p": {"electrons_per_atom": 4.7, "centre_eV": -2.7, "lower_mark_eV": -6.0, "upper_mark_eV": -0.7}}, "shares_within_0.3_eV_of_the_valence_band_top_percent": {"O 2p": 60, "Ir 5d": 31, "Pa 5f": 4, "Pa 6d": 2, "the rest": 3}, "shares_within_0.3_eV_of_the_conduction_band_bottom_percent": {"Ir 5d": 50, "O 2p": 40, "Pa 6d": 3, "Pa 5f": 2, "the rest": 5}, "shares_of_the_highest_filled_state_percent": {"O 2p": 66, "Ir 5d": 30, "Pa 6d": 2, "the rest": 2}, "shares_of_the_lowest_empty_state_percent": {"Ir 5d": 53, "O 2p": 36, "Pa 6d": 5, "the rest": 7}}, "ground_state": {"method": "r²SCAN", "program": "our DFT code", "energy_above_hull_meV_per_atom": 68, "magnetic_order": "antiferromagnetic"}, "notes_on_the_results": {"notes": ["The highest energy at which Rb 4p holds most of the states is −9.80 eV, and the next band begins 0.60 eV above that.", "The remaining notes are on the crystal's structure and ground state.", "Without a U, the gap in r²SCAN of a compound with moments on an open d shell can be several times too narrow."]}, "run_times": {"this_property": ["Our DFT code, r²SCAN single point with density of states (18 atoms, 6×6×6 k-mesh, 11×11×11 k-mesh for the density of states, spin-polarised): 2.2 min on 16 vCPUs (Intel Xeon)."]}}